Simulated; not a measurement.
{"formula": "PbVOF5", "space_group": "Pbcm", "property": "Bader charges", "method": {"name": "r²SCAN, with Bader's analysis of the density", "program": "our DFT code", "known_error": "In our tests on over 100 crystals, our DFT code's and VASP's mean charges of an element differed by 0.01 e in the median, and by about 0.3 e at most, in perchlorates, where our DFT code's match a calculation with all the electrons."}, "notes": ["Sites are numbered by element in the order of the structure's list, and are given only where an element's atoms differ by 0.05 e or more.", "A Bader charge is not an oxidation state: in a salt it's usually smaller, and in an alloy it also counts how the atoms share the space.", "Our own script averages the atoms' charges, and gives any maximum of the density on a bond between two like atoms of a non-metal or metalloid to those atoms.", "The values leave out spin–orbit coupling.", "The remaining notes are on the crystal's structure and ground state.", "In our tests on thirteen oxides of pentavalent V, the gap in r²SCAN was from 13% narrower than the measured one to 30% wider, and more often wider."], "values": {"mean_charges_e": {"Pb": 1.7, "V": 2.46, "O": -0.66, "F": -0.7}, "charges_of_unlike_sites_e": {"F1": -0.78, "F2": -0.68, "F3": -0.68}, "mean_basin_volumes_Å3": {"Pb": 20.9, "V": 6.2, "O": 16.4, "F": 13.6}}, "structure": {"cell": {"a": 4.858, "b": 9.795, "c": 9.361}, "sites": [["Pb", "4c", 0.029, 0.25, 0], ["V", "4d", 0.4043, 0.5485, 0.25], ["O", "4d", 0.3486, 0.9459, 0.25], ["F", "4d", 0.0581, 0.6857, 0.25], ["F", "8e", 0.1915, 0.0314, 0.6106], ["F", "8e", 0.479, 0.1695, 0.1128]], "relaxed_in": "r²SCAN", "starting_structure": "a calculated one from the Materials Project"}, "ground_state": {"method": "r²SCAN", "program": "our DFT code", "energy_above_hull_meV_per_atom": 0, "magnetic_order": "none"}, "run_times": {"this_property": ["Our DFT code, r²SCAN single point with Bader charges (32 atoms, 90 k-points): 17 s on 16 vCPUs (AMD EPYC)."]}}